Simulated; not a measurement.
{"formula": "GeSi", "space_group": "F-43m", "property": "relaxed structure and formation energy", "method": {"name": "r²SCAN", "program": "dft", "known_error": "On alloys and other crystals with few anions or none in our tests, it missed measured formation enthalpies by 0.05 eV per atom and volumes by 1.5% on average."}, "notes": ["A learned potential took the relaxation's first steps, and DFT finished it. No distortion of lower symmetry was looked for, except any that an order of spins or orbitals brings, so the crystal may be unstable against one.", "The hull is built from a list of measured and predicted phases of these elements, in the same method. Most of those were relaxed by a learned potential and then loosely by DFT, which in a few left the potential's cell as it was.", "The formation energy is relative to diamond Ge and diamond Si.", "The relaxed crystal is itself among the listed phases, one from the Materials Project."], "structure": {"cell": {"a": 5.545}, "sites": [["Ge", "4a", 0, 0, 0], ["Si", "4c", 0.25, 0.25, 0.25]], "relaxed_in": "r²SCAN", "before_relaxation": {"source": "a calculated one from the Materials Project", "space_group": "F-43m", "cell": {"a": 5.543}, "sites": [["Ge", "4a", 0, 0, 0], ["Si", "4c", 0.25, 0.25, 0.25]]}}, "values": {"formation_energy_eV_per_atom": 0.013, "energy_above_hull_meV_per_atom": 13, "cohesive_energy_eV_per_atom": 4.26, "band_gap_eV": 0.78, "gap_is_direct": false, "least_direct_gap_eV": 2.15, "density_g_per_cm3": 3.92, "volume_Å3_per_atom": 21.31, "magnetic_order": "none", "dimensions_of_bonding": 3, "is_polar": false, "nearest_neighbours_Å": {"Ge–Si": 2.4}, "neighbours": {"Ge": "4 Si at 2.40 Å [tetrahedron]", "Si": "4 Ge at 2.40 Å [tetrahedron]"}, "shortest_distances_of_other_pairs_Å": {"Ge–Ge": 3.92, "Si–Si": 3.92}, "lowest_mixture_of_other_formulas": [{"formula": "Ge", "share_of_atoms": 0.5}, {"formula": "Si", "share_of_atoms": 0.5}], "energy_above_that_mixture_meV_per_atom": 13}, "measured": ["Measured on Si0.5Ge0.5 (alloy, amorphous): optical gap 1.45 eV (film, hydrogenated a-Si,Ge:H, about 50 at.% Ge, glow discharge, Tauc plot).", "Measured on Si0.5Ge0.5 (alloy, amorphous): optical gap 1.43 eV (film, hydrogenated a-Si,Ge:H, about 50 at.% Ge, magnetron sputtered, Tauc plot)."], "notes_on_the_results": {"notes": ["Another structure of this formula, one from the Materials Project in space group P2_1, lies 5 meV per atom below the crystal, which counts as a tie, and has nearly the same volume.", "No moments survive from a start with parallel spins.", "The band gap is indirect, from Γ to a point near k = (0.86, 0, 0). The least direct gap lies at Γ. Here k is in the reciprocal axes of the conventional cell.", "At its size, the gap in r²SCAN is typically 20 to 40% too narrow, by our tests, and can be under half the real one."]}, "run_times": {"relaxation_and_ground_state": ["r²SCAN single point, 2 runs (2 atoms): 1 s (1,024 k-points) and 3 s (6×6×6 k-mesh, spin-polarised) on 4 vCPUs.", "r²SCAN relaxation (2 atoms, 432 k-points, 4 steps): 2 s on 4 vCPUs (AMD EPYC).", "r²SCAN single point with band energies, 3 runs (2 atoms, 8×8×8 k-mesh): from 1 s (bands at 11 k-points) to 3 s (bands at 109 k-points) on 4 vCPUs, summing to 6 s.", "Together these used 48 vCPU-seconds."]}}